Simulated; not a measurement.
{"formula": "SrMoF6", "space_group": "C2/m", "property": "effective masses", "method": {"name": "r²SCAN+U without spin–orbit coupling or phonons, as the bare bands' conductivity masses, averaged over each edge's carriers at 300 K", "program": "The DFT code and BoltzTraP2 26.3.1"}, "notes": ["A carrier's mass is the harmonic mean over directions.", "The distance to the next band is the least at one k-point, among the states within 0.1 eV of the edge.", "The moments are held in their order, which a real crystal may have lost at 300 K. Another order, even of nearly the same energy, can halve or double a heavy mass.", "Values are capped at 50 mₑ. A heavier mass is only rough, and the interpolation's noise can make it far too light.", "These masses can depend strongly on the U, and with the same U two codes differed by a quarter in one of our tests. Real carriers in such a crystal may hop as small polarons, which are left out.", "The remaining notes are on the crystal's structure and ground state.", "The gap in r²SCAN+U may be too narrow, but a U on Mo or W can also open a gap in a crystal that is really a metal.", "r²SCAN+U can choose the wrong magnetic order, or give one to a crystal that really has none.", "With a U, an order of the d orbitals can distort a crystal far more than it really does."], "caution": "Some of these results are doubtful; see the notes after them.", "values": {"electron_mass_mₑ": 6.7, "electron_masses_by_direction_mₑ": {"along b": 4.1, "along c": 4.9, "normal to the bc plane": "over 50"}, "electron_density_of_states_mass_mₑ": 7.0, "effective_density_of_conduction_states_at_300_K_per_cm3": 4.7e+20, "distance_to_the_next_conduction_band_of_its_spin_eV": 1.07, "hole_mass_mₑ": "over 50", "hole_masses_by_direction_mₑ": {"normal to the bc plane": 42, "along b": "over 50", "along c": "over 50"}, "hole_density_of_states_mass_mₑ": 37, "effective_density_of_valence_states_at_300_K_per_cm3": 5.7e+21, "distance_to_the_next_valence_band_of_its_spin_eV": 0.0}, "structure": {"cell": {"a": 10.501, "b": 6.179, "c": 6.1, "beta": 124.78}, "sites": [["Sr", "2a", 0, 0, 0], ["Mo", "2d", 0, 0.5, 0.5], ["F", "4i", 0.2723, 0, 0.2089], ["F", "8j", 0.0324, 0.2775, 0.3111]], "relaxed_in": "r²SCAN+U (U = 2.7 eV on Mo)", "starting_structure": "a calculated one, made by putting other elements into a structure from the Materials Project or the Crystallography Open Database and relaxing it with the learned potential PET-OMat"}, "ground_state": {"method": "r²SCAN+U", "program": "dft", "energy_above_hull_meV_per_atom": 13, "magnetic_order": "antiferromagnetic", "kind_of_order_is_decided_in_this_method": false}, "notes_on_the_results": {"notes": ["Electrons: 4.12 mₑ along b, 4.90 along c and over 100000 normal to the bc plane, with a harmonic mean of 6.72. Their density-of-states mass, with all bands and valleys, is 7.03 mₑ. At the edge's own wavevector, the next band of its spin lies 1.07 eV higher. Among the states within 0.1 eV of the edge, that vertical distance is no smaller.", "Holes: 42.3 mₑ normal to the bc plane, 170 along b and 190 along c, with a harmonic mean of 86. Their density-of-states mass, with all bands and valleys, is 37.4 mₑ. Two bands of one spin meet at the edge, to within 5 meV.", "The magnetic cell is twice as large as the crystal's primitive cell. That folds the bands, so the next band can be the same one, brought from another wavevector.", "The remaining notes are on the crystal's structure and ground state.", "The crystal's relaxation began in space group I4/m with 8 atoms in the primitive cell, and didn't keep that symmetry.", "The crystal lies 13 meV per atom above another structure of this formula, one built by analogy with a form of SrCrF₆, in space group P-1.", "The magnetic order is undecided, since the lowest states are too close to rank with confidence.", "The gap depends on the order: in r²SCAN+U and on the same k-points, another state, with a net moment of 2.0 μB per formula unit, has a gap that is 0.06 eV narrower."], "on_the_method": {"known_error": "We have no test on magnets or on bands as narrow as its electrons' and holes', whose masses depend strongly on the functional and the U, and whose real carriers often hop as small polarons."}}, "run_times": {"this_property": ["r²SCAN+U single point with band energies, 5 runs (16 atoms, 108 k-points, spin-polarised): from 17 s (bands at 2 k-points) to 53 s (bands at 320 k-points) on 16 vCPUs (AMD EPYC), summing to 3.2 min.", "BoltzTraP2, band interpolation and Boltzmann transport (16 atoms, 6 bands, 213 irreducible k-points): 4 s on 4 vCPUs (AMD EPYC).", "Together these used 51 vCPU-minutes."]}}